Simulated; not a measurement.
{"formula": "LaUO2I2", "space_group": "P4mm", "property": "effective masses", "method": {"name": "r²SCAN+rVV10 without spin–orbit coupling or phonons, as the bare bands' conductivity masses, averaged over each edge's carriers at 300 K", "program": "The DFT code and BoltzTraP2 26.3.1", "known_error": "We have no test on magnets or on bands as narrow as its holes', whose masses depend strongly on the functional, and whose real carriers often hop as small polarons."}, "notes": ["A carrier's mass is the harmonic mean over directions.", "The distance to the next band is the least at one k-point, among the states within 0.1 eV of the edge.", "The masses are averaged over magnetic domains.", "The moments are held in their order, which a real crystal may have lost at 300 K. Another order, even of nearly the same energy, can halve or double a heavy mass.", "Values are capped at 50 mₑ. A heavier mass is only rough, and the interpolation's noise can make it far too light.", "The magnetic cell is 4 times as large as the crystal's primitive cell. That folds the bands, so the next band can be the same one, brought from another wavevector.", "In reality an actinide's 5f bands are much changed by spin–orbit coupling and by correlation, which are left out, so the figures for any edge that is made of them are only a rough guide.", "The remaining notes are on the crystal's structure and ground state.", "A partly filled 5f shell has several states in r²SCAN, and a calculation can end in one that is up to 0.1 eV per atom above the lowest, with another gap and another ranking of the magnetic orders.", "The ground state's moments on uranium are the spins alone, without the orbital moments that spin–orbit coupling brings. The real moments on uranium, and their order, may be quite different, or they may vanish.", "r²SCAN puts the filled 5f levels of uranium too high and the empty ones too low, so the real gap may be much wider than r²SCAN's, as it was by 1.5 to 2 eV in our tests of three dioxides.", "With spin–orbit coupling a gap in r²SCAN+rVV10 is usually too narrow, so it needn't be nearer the real one than the gap without.", "r²SCAN+rVV10 can choose the wrong magnetic order, or give one to a crystal that really has none."], "caution": "Some of these results are doubtful; see the notes after them.", "structure": {"cell": {"a": 4.096, "c": 9.15}, "sites": [["La", "1a", 0, 0, 0], ["U", "1b", 0.5, 0.5, 0.2644], ["O", "2c", 0.5, 0, 0.1334], ["I", "1a", 0, 0, 0.4606], ["I", "1b", 0.5, 0.5, 0.7949]], "relaxed_in": "r²SCAN+rVV10", "starting_structure": "a calculated one from the Open Quantum Materials Database"}, "values": {"electron_mass_mₑ": 1.1, "electron_masses_by_direction_mₑ": {"in the ab plane": 0.73, "along c": 23}, "electron_density_of_states_mass_mₑ": 1.6, "effective_density_of_conduction_states_at_300_K_per_cm3": 5e+19, "distance_to_the_next_conduction_band_of_its_spin_eV": 0.14, "hole_mass_mₑ": 18, "hole_masses_by_direction_mₑ": {"in the ab plane": 13, "along c": "over 50"}, "hole_density_of_states_mass_mₑ": 9.0, "effective_density_of_valence_states_at_300_K_per_cm3": 6.8e+20, "distance_to_the_next_valence_band_of_its_spin_eV": 0.14}, "ground_state": {"method": "r²SCAN+rVV10", "program": "dft", "energy_above_hull_meV_per_atom": 2, "magnetic_order": "antiferromagnetic"}, "notes_on_the_results": {"notes": ["Holes: 13.1 mₑ in the ab plane and 62 along c, with a harmonic mean of 17.8. Their density-of-states mass, with all bands and valleys, is 8.98 mₑ. At the edge's own wavevector, the next band of its spin lies 0.22 eV lower. Among the states within 0.1 eV of the edge, that vertical distance falls to about 0.14 eV.", "The gap of these bands, 0.70 eV, is well under HSE06's, 1.80, so their edges may be other states than the real ones, or have other shapes.", "The remaining notes are on the crystal's structure and ground state.", "In its magnetic order, a distortion strains the crystal by up to 0.8% and shifts atoms by up to 0.01 Å, which is averaged out in the structure that is given.", "The ground state's band edges weren't searched for again with spin–orbit coupling, so its gap with that may be too wide."]}, "run_times": {"this_property": ["r²SCAN+rVV10 single point with band energies, 6 runs (24 atoms, 64 k-points, spin-polarised): from 3.0 min (bands at 24 k-points) to 23 min (bands at 320 k-points) on 16 vCPUs, summing to 57 min.", "BoltzTraP2, band interpolation and Boltzmann transport (24 atoms, 24 bands, 235 irreducible k-points): 13 s on 4 vCPUs (AMD EPYC).", "Together these used 15 vCPU-hours."]}}